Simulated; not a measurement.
{"formula": "GaTeBr", "space_group": "Cmc2_1", "property": "relaxed structure and formation energy", "method": {"name": "r²SCAN+rVV10", "program": "dft", "known_error": "On layered crystals in our tests, it missed measured formation enthalpies by 0.08 eV per atom and volumes by 1.9% on average. Its competing phases and elements may have used any of our builds. Put on one zero, their energies agreed within 0.13 meV per atom in nine of ten, but about one magnetic run in fifty ended in another state."}, "notes": ["A learned potential took the relaxation's first steps, and DFT finished it. No distortion of lower symmetry was looked for, except any that an order of spins or orbitals brings, so the crystal may be unstable against one.", "The values with spin–orbit coupling rest on a further run, with no atom moved. All the others leave it out.", "The hull is built from a list of measured and predicted phases of these elements, in the same method. Most of those were relaxed by a learned potential and then loosely by DFT, which in a few left the potential's cell as it was.", "The formation energy is relative to α-Ga, trigonal Te and solid Br₂.", "The gap in r²SCAN+rVV10 is typically 20 to 30% too narrow, by our tests.", "With spin–orbit coupling a gap in r²SCAN+rVV10 is usually too narrow, so it needn't be nearer the real one than the gap without."], "caution": "Some of these results are doubtful; see the notes after them.", "structure": {"cell": {"a": 4.091, "b": 15.188, "c": 5.965}, "sites": [["Ga", "4a", 0, 0.1909, 0], ["Te", "4a", 0, 0.3391, 0.2284], ["Br", "4a", 0, 0.0721, 0.2481]], "relaxed_in": "r²SCAN+rVV10", "before_relaxation": {"source": "a calculated one from the Alexandria database", "space_group": "P1", "cell": {"a": 4.165, "b": 6.027, "c": 8.569, "alpha": 89.27, "beta": 88.41, "gamma": 90}, "sites": [["Ga", "1a", 0, 0, 0], ["Ga", "1a", 0.4877, 0.4959, 0.223], ["Te", "1a", 0.5026, 0.2768, 0.9549], ["Te", "1a", 0.985, 0.7709, 0.268], ["Br", "1a", 0.0128, 0.7725, 0.7793], ["Br", "1a", 0.4747, 0.2601, 0.4435]]}}, "values": {"formation_energy_eV_per_atom": -0.671, "energy_above_hull_meV_per_atom": 0, "cohesive_energy_eV_per_atom": 3.01, "band_gap_eV": 2.43, "gap_is_direct": false, "least_direct_gap_eV": 2.55, "density_g_per_cm3": 4.97, "volume_Å3_per_atom": 30.89, "magnetic_order": "none", "formation_energy_with_spin_orbit_eV_per_atom": -0.665, "band_gap_with_spin_orbit_eV": 2.2, "least_direct_gap_with_spin_orbit_eV": 2.3, "dimensions_of_bonding": 2, "is_polar": true, "nearest_neighbours_Å": {"Ga–Br": 2.33, "Ga–Te": 2.63}, "neighbours": {"Ga": "1 Br at 2.33 Å and 3 Te (1 at 2.63 and 2 at 2.65 Å) [GaBrTe₃ tetrahedron, angles 101 to 118°]", "Te": "3 Ga (1 at 2.63 and 2 at 2.65 Å)", "Br": "1 Ga at 2.33 Å"}, "lowest_mixture_of_other_formulas": [{"formula": "Ga3Te3Br", "space_group": "Pnma", "share_of_atoms": 0.424, "formation_energy_eV_per_atom": -0.544, "structure_is_from": "the Materials Project"}, {"formula": "GaBr3", "space_group": "P2_1/c", "share_of_atoms": 0.364, "formation_energy_eV_per_atom": -0.912, "structure_is_from": "the Materials Project"}, {"formula": "Ga2Te5", "space_group": "I4/m", "share_of_atoms": 0.212, "formation_energy_eV_per_atom": -0.288, "structure_is_from": "the Materials Project"}], "energy_above_that_mixture_meV_per_atom": -48}, "measured": ["Measured on GaTeBr (phase not stated): density 4.83 g/cm³."], "notes_on_the_results": {"notes": ["The crystal's relaxation moved far from the starting structure.", "The crystal's relaxation began in space group P1 with 6 atoms in the primitive cell, and ended within 0.03 Å of the higher symmetry of space group Cmc2_1.", "Through its 3 Te and 1 Br, Ga shares corners with 6 Ga (Ga–Te–Ga 100 to 101°).", "The strongest bonds, judged by their lengths, form layers, and the shortest contact between those is Br–Br at 3.70 Å.", "Another structure of this formula, one built by analogy with a form of GaTeCl, in space group Pnnm, is level with the crystal, and has nearly the same volume.", "No moments survive from a start with parallel spins.", "The band gap is indirect, from Γ to a point near k = (0, 0.11, 0.37). The least direct gap lies at Γ. Here k is in the reciprocal axes of the conventional cell."]}, "run_times": {"relaxation_and_ground_state": ["The learned potential PET-MAD, first guess at the structure, which DFT may not use (6 atoms): 7 s on 4 vCPUs (AMD EPYC).", "r²SCAN+rVV10 single point, 2 runs (6 atoms): 11 s (32 k-points) and 24 s (48 k-points, spin-polarised) on 4 vCPUs (Intel Xeon).", "r²SCAN+rVV10 relaxation, 3 runs (6 atoms): from 8 s (48 k-points, 5 steps) to 19 s (216 k-points, 5 steps) on 16 vCPUs (Intel Xeon), summing to 41 s.", "r²SCAN+rVV10 single point with band energies (6 atoms, 48 k-points, bands at 185 k-points): 10 s on 16 vCPUs (Intel Xeon).", "r²SCAN+rVV10 single point with band energies (6 atoms, 48 k-points, bands at 53 k-points): 15 s on 4 vCPUs (Intel Xeon).", "r²SCAN+rVV10+SOC single point with band energies, 2 runs (6 atoms, 32 k-points): 8 s (bands at 14 k-points) and 13 s (with a search for the band edges over many further k-points) on 16 vCPUs (Intel Xeon).", "Together these used 23 vCPU-minutes."]}}